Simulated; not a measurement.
{"formula": "NaV2O4", "space_group": "P-1", "property": "relaxed structure and ground state", "method": {"name": "RPBE", "program": "dft", "in_general": "The crystal is relaxed with density functional theory in a plane-wave PAW code, using RPBE, a GGA functional, with spin. DFT starts from a learned potential's guess (PET-MAD or PET-OMat) where that lies near the starting structure, and from the starting structure too where the guess goes far. A few collinear magnetic orders are tried wherever a moment survives, and the relaxation keeps the starting symmetry unless such an order lowers it. All this is at 0 K, for perfectly ordered crystals, without zero-point energy, spin–orbit coupling, a Hubbard U or long-range dispersion forces.", "caveats": ["The ground state's runs didn't search the filling of the open d or f shell, so a state of lower energy, perhaps with a gap, may have been missed."]}, "notes": ["The crystal began in space group C2/c with 14 atoms in the primitive cell, and lost some of that symmetry."], "caution": "Some of these results are doubtful; see the notes after them.", "values": {"volume_Å3_per_atom": 12.43, "density_g_per_cm3": 3.6, "formation_energy_eV_per_atom": -2.11, "band_gap_eV": 0.0, "magnetic_order": "ferromagnetic", "net_spin_moment_μB_per_formula_unit": 3.0, "largest_atomic_spin_moment_μB": 1.16}, "structure": {"cell": {"a": 5.053, "b": 5.833, "c": 6.16, "alpha": 104, "beta": 98.58, "gamma": 90.06}, "sites": [["Na", "2i", 0.2027, 0.2433, 0.4939], ["V", "2i", 0.2391, 0.3834, 0.0086], ["V", "2i", 0.2429, 0.8666, 0.9988], ["O", "2i", 0.0481, 0.571, 0.8026], ["O", "2i", 0.0502, 0.08, 0.8163], ["O", "2i", 0.4376, 0.1684, 0.1687], ["O", "2i", 0.4545, 0.6683, 0.1742]], "relaxed_in": "RPBE", "starting_structure": "a measured one from the Crystallography Open Database", "before_relaxation": {"space_group": "C2/c", "cell": {"a": 11.841, "b": 5.71, "c": 4.971, "beta": 105.32}, "sites": [["Na", "4e", 0, 0.199, 0.25], ["V", "8f", 0.2487, 0.1334, 0.7698], ["O", "8f", 0.1478, 0.124, 0.0176], ["O", "8f", 0.1614, 0.372, 0.5318]]}}, "measured": ["The calculation began from the structure of COD 4330682 (Didier et al., Inorganic Chemistry, 2012, doi:10.1021/ic301505e)."], "notes_on_the_results": {"notes": ["Relaxed NaV₂O₄: space group P-1, 14 atoms in the primitive cell, 12.43 Å³ per atom, 3.60 g/cm³", "Neighbours: Na has 6 O at 2.42 to 2.61 Å [distorted NaO₆ trigonal prism]. V1 and V2 have 6 O at 1.96 to 2.03 Å [VO₆ octahedron, angles 82 to 97°]. O1 and O2 have 3 V at 1.97 to 2.03 Å and 2 Na at 2.52 to 2.61 Å. O3 and O4 have 3 V at 1.96 to 2.03 Å and 1 Na at 2.42 to 2.43 Å. The shortest V–V distance is 2.77 Å, Na–V 3.05 Å and Na–Na 3.52 Å.", "Formation energy: −2.110 eV per atom, from bcc Na (space group Im-3m), bcc V (space group Im-3m) and O₂ molecules.", "Magnetism: undecided, since an order that lay near or below parallel spins in rougher runs has no final run on this structure. The results here are for the lowest that has one, which is ferromagnetic, with a net moment of 3.00 μB per formula unit (μ₀M = 0.402 T). The moments within atomic spheres, whose radii are about 0.4 of each atom's shortest bond and so grow with it, are V1 1.10, V2 1.16 μB.", "This is the lowest state found from 25 collinear starts. On one structure from earlier in the search, far from the final one, rougher runs with fewer k-points give the states these energies in meV per V, by the share of V–V pairs that are opposed: parallel, 0; none at 2.90 Å and all at 6.12 Å, +0.1; 1/3 at 2.90 Å and none at 6.12 Å, +16.9; 2/3 at 2.90 Å and all at 6.12 Å, +36. With each relaxed and with the full k-points, the best other state of short period (1/3 at 2.90 Å and half at 6.12 Å) lies 8.5 meV per V higher. An order that turns over less often, as with two layers up and two down, or unevenly, as with one spin in four, lies closer to parallel spins, at +2.6 meV per V with the full k-points, but isn't counted as the best other state. The list leaves out further states, from +43 up.", "Parallel spins gain 13.4 meV per V by a distortion that changes the crystal's symmetry, to which an opposed order led.", "Another order, which lay 0.1 meV per V above parallel spins in the rougher runs, has no final run on this state's structure. So their lead may be smaller, and none is counted.", "Band gap (RPBE): none, so it is a metal. The density of states at the Fermi level, averaged over about 0.1 eV, is 0.39 per eV per atom. Its spin polarisation is 100%, in favour of the majority spin. It is a half-metal: the minority spin has a gap of 3.02 eV, with the Fermi level 2.67 eV above the gap's lower edge."], "on_the_method": {"caveats": ["Another order, which lay 0.1 meV per V above parallel spins in the rougher runs, has no final run on this state's structure. So their lead may be smaller, and none is counted."]}}, "run_times": {"this_calculation": ["RPBE single point, 15 runs (14 atoms): from 8 s (120 k-points, light settings) to 18 s (120 k-points, spin-polarised, light settings) on 4 vCPUs (AMD EPYC), summing to 2.8 min.", "RPBE single point, 27 runs (spin-polarised): from 5 s (14 atoms, 120 k-points, light settings) to 63 s (56 atoms, 144 k-points) on 16 vCPUs, summing to 7.4 min.", "RPBE relaxation, 12 runs (spin-polarised): from 16 s (14 atoms, 216 k-points, 10 steps) to 2.2 min (56 atoms, 60 k-points, 11 steps) on 16 vCPUs, summing to 9.2 min.", "RPBE single point, 2 runs (28 atoms, 60 k-points, spin-polarised, light settings): 2.2 to 2.8 min each on 16 vCPUs (AMD EPYC).", "RPBE single point with band energies, 2 runs (14 atoms, 540 k-points, spin-polarised): 28 s (bands at 621 k-points) and 37 s (bands at 22 k-points) on 16 vCPUs.", "Together these used 6.2 vCPU-hours."]}}